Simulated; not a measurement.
{"material": "amorphous Zn₅₂In₄₈ oxide", "family": "amorphous oxide semiconductors", "design": {"base": "In", "second": "Zn", "second_percent": 52, "third": null, "third_percent": 0, "fourth": null, "fourth_percent": 0}, "nominal_atomic_percent": {"In": 21.43, "O": 55.36, "Zn": 23.21}, "method": "One cell of this glass, which learned potentials quenched from the melt and DFT then relaxed. One cell's values scatter about the glass's. Springs kept the hot anions from pairing. So fast a quench leaves more disorder than a real glass has, and the composition may really crystallise or unmix. VASP then calculated the cells in r²SCAN+rVV10 at one k-point, without spin. A cell counts as relaxed if no force is over 0.15 eV/Å. A learned potential proposes how the ions follow a strain or a field, and directions in which it slides are pinned. That can leave one cell's modulus a fifth too high. The moduli are Voigt's averages, an upper bound. Neighbours are counted within 1.32 times the cation's usual distance to its three nearest anions, and their means are over the cations. The mean bond length averages each kind of bond's median. The formation energy is from the elements' crystals and molecules, whose runs had their own cutoff and k-meshes, with no correction. The electrons' responses are plain r²SCAN's. The spectrum is of independent electrons on a finer mesh, with the empty bands raised by HSE06's shift. Tauc's line is fitted where α is 30,000 to 200,000 per cm, and no gap is given where it ends well below the cells' lowest transitions. The index is at 633 nm, from ε∞ in a finite field, with that spectrum's dispersion.", "check_against_measurements": {"summary": "Against measurements on dense films and bulk glasses of oxides and oxynitrides, this method's mean error, and its root-mean-square error in a change, were: density 1% low and 5% (45 cases); Young's modulus 18% low and 21% (29 cases); index 1% high and 3% (34 cases); dielectric constant κ 3% low and 37% (76 cases); Tauc gap 13% low and 23% (31 cases, and 1 with no value). Over amorphous materials of all sorts, they were 1% high and 2% for 50 bond lengths, and 1% high and 13% for 53 coordination numbers. No formation energy or thermal conductivity was compared.", "properties": {"density": {"bar": "met", "least_change_taken_as_resolved": "12%"}, "Young's modulus": {"bar": "missed, with an error in a change of 21% (23% among films), against a bar of 11% and 64% for predicting no change", "least_change_taken_as_resolved": "26%"}, "refractive index": {"bar": "missed, with an error in a change of 4.1% among films, against a bar of 3.5% and 19% for predicting no change", "least_change_taken_as_resolved": "7%"}, "dielectric constant κ": {"bar": "missed, with an error in a change of 37% (45% among films), against a bar of 15% and 90% for predicting no change", "least_change_taken_as_resolved": "57%"}, "mean bond length": {"bar": "missed, with an error in a change of 2.7% among films, against a bar of 2% and 22% for predicting no change", "least_change_taken_as_resolved": "4%"}, "mean coordination number": {"bar": "missed, with an error in a change of 13% (15% among films), against a bar of 10% and 69% for predicting no change", "least_change_taken_as_resolved": "17%"}}}, "atoms_in_the_cell": {"In": 22, "O": 57, "Zn": 24}, "density_g_per_cm3": 6.385, "youngs_modulus_gpa": 103.56, "mean_coordination": 4.891, "mean_bond_length_angstrom": 2.087, "formation_energy_ev_per_atom": -1.672, "bulk_modulus_gpa": 112.298, "shear_modulus_gpa": 38.461, "failures": [], "structure_from_the_learned_potential": {"cubic_cell_side_angstrom": 10.958, "positions_angstrom": {"In": [[5.789, 10.101, 0.389], [5.225, 5.503, 7.601], [10.055, 1.007, 8.91], [8.773, 0.801, 0.97], [7.469, 4.27, 5.101], [0.701, 5.515, 2.019], [2.0, 2.325, 7.674], [0.908, 3.12, 10.716], [9.088, 8.832, 10.668], [9.018, 9.557, 5.8], [3.542, 8.621, 5.926], [0.235, 8.577, 2.308], [6.057, 7.387, 4.352], [5.807, 10.65, 4.683], [8.73, 3.844, 2.074], [5.878, 1.959, 2.047], [10.052, 4.085, 7.49], [9.601, 7.297, 7.861], [6.558, 6.659, 10.604], [6.76, 2.688, 9.758], [0.584, 1.058, 2.224], [3.861, 4.654, 10.369]], "O": [[0.206, 5.948, 8.536], [2.24, 6.826, 5.669], [4.716, 3.607, 1.377], [5.197, 7.169, 6.244], [2.05, 4.775, 0.539], [8.81, 0.164, 7.365], [2.806, 8.847, 7.875], [5.486, 7.179, 8.888], [6.922, 1.338, 5.237], [1.036, 3.946, 6.456], [6.239, 1.487, 8.138], [5.748, 9.79, 9.28], [10.736, 8.758, 9.393], [3.271, 5.619, 8.421], [7.619, 6.073, 4.113], [2.756, 0.02, 9.642], [4.424, 0.864, 3.409], [9.971, 10.888, 4.58], [2.898, 2.926, 9.529], [6.974, 0.078, 2.057], [9.563, 9.763, 1.598], [7.973, 8.478, 7.229], [9.159, 5.69, 6.482], [2.029, 9.767, 4.813], [5.328, 1.216, 0.08], [1.921, 7.208, 2.623], [8.619, 2.832, 8.588], [9.606, 1.895, 2.628], [5.066, 10.054, 6.641], [1.526, 10.169, 1.899], [6.954, 3.475, 3.192], [8.474, 10.808, 10.056], [9.076, 3.012, 5.684], [4.738, 6.166, 3.306], [10.697, 1.267, 0.064], [2.039, 4.45, 3.474], [10.226, 4.764, 3.483], [2.156, 2.037, 1.229], [10.601, 7.104, 0.846], [5.814, 4.506, 9.467], [7.593, 5.437, 1.081], [0.257, 2.825, 8.77], [0.789, 0.517, 7.419], [10.782, 8.671, 6.694], [3.498, 1.874, 6.331], [5.863, 4.036, 6.336], [10.256, 7.934, 4.049], [4.057, 9.375, 1.28], [1.207, 1.738, 4.186], [7.186, 8.487, 0.76], [4.608, 8.988, 4.084], [7.645, 2.548, 0.669], [7.371, 9.15, 4.354], [10.324, 4.291, 0.702], [8.515, 6.939, 9.712], [2.415, 7.827, 10.644], [4.734, 6.235, 0.544]], "Zn": [[9.3, 5.753, 0.03], [3.512, 7.418, 1.418], [6.105, 8.488, 7.571], [9.489, 6.268, 4.574], [0.757, 7.103, 10.058], [0.868, 8.125, 5.166], [7.233, 10.691, 8.472], [5.841, 5.097, 2.109], [4.102, 10.429, 8.373], [3.257, 9.993, 3.022], [7.945, 1.866, 6.948], [3.551, 7.518, 9.124], [0.579, 3.639, 4.572], [7.898, 9.278, 2.524], [2.987, 6.068, 4.044], [3.082, 1.628, 4.509], [8.845, 1.476, 4.41], [3.457, 1.46, 10.715], [1.726, 5.686, 7.217], [0.721, 0.186, 5.46], [1.006, 9.599, 8.078], [2.447, 9.751, 0.1], [5.34, 2.178, 6.588], [2.98, 3.58, 2.097]]}}, "structure_relaxed_by_dft": {"cubic_cell_side_angstrom": 10.92, "positions_angstrom": {"In": [[5.803, 10.052, 0.399], [5.213, 5.467, 7.567], [10.017, 0.998, 8.893], [8.737, 0.792, 0.981], [7.441, 4.237, 5.072], [0.686, 5.504, 2.016], [1.98, 2.307, 7.659], [0.902, 3.098, 10.688], [9.083, 8.783, 10.66], [8.992, 9.549, 5.784], [3.529, 8.615, 5.893], [0.25, 8.56, 2.304], [6.017, 7.362, 4.295], [5.814, 10.621, 4.627], [8.682, 3.838, 2.058], [5.843, 1.948, 2.047], [10.002, 4.089, 7.486], [9.572, 7.295, 7.841], [6.544, 6.638, 10.561], [6.716, 2.648, 9.728], [0.571, 1.041, 2.23], [3.845, 4.631, 10.329]], "O": [[0.183, 5.908, 8.521], [2.229, 6.815, 5.658], [4.691, 3.584, 1.337], [5.169, 7.123, 6.191], [2.033, 4.773, 0.54], [8.818, 0.197, 7.32], [2.826, 8.819, 7.85], [5.488, 7.137, 8.84], [6.925, 1.344, 5.198], [1.009, 3.929, 6.441], [6.224, 1.424, 8.116], [5.726, 9.726, 9.264], [10.714, 8.737, 9.37], [3.26, 5.589, 8.397], [7.561, 6.04, 4.078], [2.715, 0.04, 9.577], [4.411, 0.881, 3.398], [9.948, 10.831, 4.506], [2.887, 2.909, 9.5], [6.947, 0.067, 2.099], [9.55, 9.754, 1.607], [7.949, 8.541, 7.283], [9.106, 5.704, 6.462], [2.022, 9.734, 4.769], [5.314, 1.19, 0.086], [1.9, 7.191, 2.626], [8.571, 2.845, 8.573], [9.576, 1.918, 2.615], [5.062, 10.043, 6.59], [1.527, 10.143, 1.871], [6.898, 3.464, 3.174], [8.43, 10.748, 10.035], [9.064, 3.016, 5.672], [4.683, 6.168, 3.237], [10.658, 1.24, 0.065], [2.016, 4.425, 3.469], [10.166, 4.753, 3.465], [2.137, 2.027, 1.243], [10.55, 7.092, 0.837], [5.801, 4.474, 9.429], [7.574, 5.414, 1.065], [0.242, 2.812, 8.753], [0.785, 0.518, 7.386], [10.74, 8.649, 6.669], [3.47, 1.888, 6.302], [5.863, 3.984, 6.334], [10.185, 7.926, 4.019], [4.059, 9.344, 1.267], [1.179, 1.733, 4.175], [7.186, 8.441, 0.793], [4.603, 8.964, 4.045], [7.611, 2.524, 0.671], [7.36, 9.102, 4.372], [10.286, 4.263, 0.697], [8.484, 6.912, 9.663], [2.412, 7.802, 10.622], [4.723, 6.217, 0.519]], "Zn": [[9.28, 5.707, 10.905], [3.529, 7.392, 1.448], [6.066, 8.445, 7.513], [9.434, 6.259, 4.552], [0.775, 7.058, 10.028], [0.845, 8.083, 5.137], [7.246, 10.584, 8.423], [5.812, 5.074, 2.084], [4.122, 10.417, 8.355], [3.237, 9.975, 3.001], [7.905, 1.877, 6.928], [3.562, 7.499, 9.107], [0.534, 3.618, 4.562], [7.914, 9.228, 2.552], [2.961, 6.034, 4.047], [3.057, 1.668, 4.471], [8.833, 1.475, 4.39], [3.441, 1.442, 10.701], [1.721, 5.66, 7.192], [0.715, 0.186, 5.439], [1.035, 9.579, 8.067], [2.445, 9.723, 0.087], [5.316, 2.122, 6.575], [2.97, 3.577, 2.093]]}}, "run_times": ["melt and quench on the learned potential PET-MAD-S 1.6 (with VASP's single points, to correct its pressure), 6 runs (101 to 103 atoms): 2,775 to 4,284 s each on 16 vCPUs (AMD EPYC).", "r²SCAN+rVV10 relaxation in VASP, 6 runs (101 to 103 atoms): 760 to 20,284 s each on 16 vCPUs (AMD EPYC, Intel Xeon).", "r²SCAN response to a field in VASP, 4 runs (101 to 103 atoms): 2,817 to 4,808 s each on 16 vCPUs (AMD EPYC).", "r²SCAN+rVV10 force constants in VASP, 4 runs (101 to 103 atoms): 1,529 to 3,035 s each on 16 vCPUs (AMD EPYC, Intel Xeon).", "r²SCAN+rVV10 elastic constants in VASP, 6 runs (101 to 103 atoms): 2,856 to 5,573 s each on 16 vCPUs (AMD EPYC, Intel Xeon).", "HSE06 levels in VASP, 4 runs (101 to 103 atoms): 376 to 647 s each on 16 vCPUs (AMD EPYC).", "r²SCAN optical spectrum in VASP, 4 runs (101 to 103 atoms): 1,521 to 2,679 s each on 16 vCPUs (AMD EPYC, Intel Xeon)."]}